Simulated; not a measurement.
{"formula": "Ba2MgSnSe5", "space_group": "Cmc2_1", "property": "band gap", "method": {"name": "HSE06, without phonons or spin–orbit coupling, but for the values that name the coupling", "program": "dft", "known_error": "In our tests on 27 semiconductors to which it gave under 1 eV, HSE06 missed the measured gap by 0.2 eV on average."}, "notes": ["The change that spin–orbit coupling makes to the gap is from HSE06 made self-consistent with it.", "In our tests on 16 gaps under 4 eV, HSE06 with the coupling was 0.2 eV narrower than measured on average, and it can be 1 eV narrower in an ionic crystal."], "values": {"band_gap_eV": 0.74, "gap_type": "direct", "valence_top_at": "Γ", "conduction_bottom_at": "Γ", "least_direct_gap_eV": 0.74, "band_gap_with_spin_orbit_eV": 0.63, "least_direct_gap_with_spin_orbit_eV": 0.63}, "structure": {"cell": {"a": 4.16, "b": 19.558, "c": 12.934}, "sites": [["Ba", "4a", 0, 0.13, 0], ["Ba", "4a", 0, 0.1279, 0.3715], ["Mg", "4a", 0, 0.225, 0.721], ["Sn", "4a", 0, 0.4369, 0.1313], ["Se", "4a", 0, 0.0371, 0.7471], ["Se", "4a", 0, 0.2938, 0.3481], ["Se", "4a", 0, 0.3143, 0.07], ["Se", "4a", 0, 0.3538, 0.688], ["Se", "4a", 0, 0.498, 0.9611]], "relaxed_in": "r²SCAN+rVV10", "starting_structure": "a calculated one from the Alexandria database"}, "ground_state": {"method": "r²SCAN+rVV10", "program": "dft", "energy_above_hull_meV_per_atom": 49, "band_gap_eV": 0.29, "band_gap_with_spin_orbit_eV": 0.21, "magnetic_order": "none"}, "notes_on_the_results": {"notes": ["The coupling changes the ground state's gap by at most a third, and on average narrows its direct gaps by under a third of the least one, so the bands are taken not to be inverted by it."]}, "run_times": {"this_property": ["HSE06 single point with band energies, 2 runs (18 atoms, 60 k-points): 54 s (bands at 3 k-points) and 56 s (bands at 5 k-points) on 32 vCPUs (AMD EPYC).", "HSE06 single point with band energies, 4 runs (18 atoms): from 25 s (10 k-points, bands at 4 k-points) to 79 s (20 k-points, bands at 5 k-points) on 16 vCPUs (AMD EPYC), summing to 3.1 min.", "HSE06+SOC single point with band energies, 2 runs (18 atoms, 20 k-points): 4.1 min (bands at 1 k-point) and 6.7 min (bands at 5 k-points) on 32 vCPUs (AMD EPYC).", "Together these used 7.6 vCPU-hours."]}}